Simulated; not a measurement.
{"formula": "ZrVAg", "space_group": "P4/nmm", "property": "orbital make-up of the electronic states", "method": {"name": "r²SCAN, with Löwdin's projections of the states", "program": "our DFT code", "known_error": "In our tests on 61 crystals, our DFT code and VASP agreed within 0.05 eV on a centre and 1 point on a share nine times in ten, but another choice of orbitals often changes a share by 10 to 60% of itself, and typically moves a centre by 0.1 eV, or by 0.3 for an early metal's d and 0.7 for a metal's p."}, "notes": ["Our DFT code projects the states on free atoms' orbitals, made orthogonal by Löwdin's method, and our own script averages over energy, so counts and shares are approximate.", "A shell's centre is the mean energy of the middle 80% of its filled states, over all its element's atoms, and its marks are the means around their 10% and 90% points. Its count includes its share of the bonds, so a formally empty shell has one too.", "Energies are from the Fermi level, and states are counted down to −12 eV, or −17 for Zr 4d and V 3d. A shell may have gaps between its marks, so its centre is a mean and needn't be a level. Weight in a distant band can pull a mark far out, and the centre too.", "Densities of states are of both spins, and are converged to about 5%, except beside narrow peaks and in dips. Those at the Fermi level are averaged over about 0.1 eV, so beside a steep edge they take in its tail.", "The rest of the states lies in shells that aren't named, such as most elements' outer s, or in no orbital, as between the atoms. Most metals' empty p shells aren't projected on, so their neighbours' counts and shares take in part of that weight."], "caution": "The crystal's structure or ground state is in some doubt; see the notes after the results.", "structure": {"origin_choice": 2, "cell": {"a": 3.093, "c": 11.346}, "sites": [["Zr", "2c", 0.25, 0.25, 0.2274], ["V", "2c", 0.25, 0.25, 0.9391], ["Ag", "2c", 0.25, 0.25, 0.582]], "relaxed_in": "r²SCAN", "starting_structure": "a calculated one from the Alexandria database"}, "values": {"filled_shells": {"Zr 4d": {"electrons_per_atom": 3.2, "centre_eV": -1.58, "lower_mark_eV": -3.9, "upper_mark_eV": -0.3}, "V 3d": {"electrons_per_atom": 3.9, "centre_eV": -1.54, "lower_mark_eV": -2.7, "upper_mark_eV": -0.4}, "Ag 4d": {"electrons_per_atom": 9.8, "centre_eV": -4.99, "lower_mark_eV": -6.0, "upper_mark_eV": -3.8}}, "states_at_the_fermi_level_per_eV_per_atom": 0.85, "mean_states_per_eV_per_atom_in_ranges_from_the_fermi_level": {"−1.5 to 0 eV": 0.95, "−0.3 to 0 eV": 0.88, "0 to 0.3 eV": 0.81, "0 to 1.5 eV": 0.87}, "shares_at_the_fermi_level_percent": {"V 3d": 46, "Zr 4d": 37, "Ag 4d": 1, "the rest": 16}, "states_at_the_fermi_level_per_eV_per_atom_of_its_element": {"Zr 4d": 0.93, "V 3d": 1.17, "Ag 4d": 0.035}}, "ground_state": {"method": "r²SCAN", "program": "our DFT code", "energy_above_hull_meV_per_atom": 84, "magnetic_order": "antiferromagnetic"}, "notes_on_the_results": {"notes": ["Within 1.5 eV of the Fermi level the density of states, per eV and atom and averaged over about 0.1 eV, is highest (1.16) at −1.30 eV. Within 1.5 eV of the Fermi level it is lowest (0.75) at −0.40 eV.", "The remaining notes are on the crystal's structure and ground state.", "Only some starts reach its moments, and DFT often gives such a metal moments that the real one lacks, so this one's may not be real.", "In its magnetic order, a distortion strains the crystal by up to 0.6%, which is averaged out in the structure that is given."]}, "run_times": {"this_property": ["Our DFT code, r²SCAN single point with density of states (12 atoms, 192 k-points, 1,350-point k-mesh for the density of states, spin-polarised): 50 s on 16 vCPUs (AMD EPYC)."]}}